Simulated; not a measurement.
{"formula": "TbN", "space_group": "Fm-3m", "property": "the elastic constants, and the bulk, shear and Young's moduli", "method": {"name": "small strains, starting from the crystal as relaxed in rev-vdW-DF2", "program": "VASP 6.6.1", "run_in": "rev-vdW-DF2", "as_run": ["VASP strained the relaxed crystal, in rev-vdW-DF2."], "in_general": "The cell is strained slightly along each independent direction, its atoms are relaxed, and the elastic constants are read from the stresses, in the ground state's own method and magnetic order. The moduli are Hill's means for a dense polycrystal at 0 K. They say how a perfect crystal gives at first, and nothing of when it yields or breaks. Our DFT code, VASP or ABINIT gives the forces and stresses, and our own scripts fit the constants to them. Outside our DFT code they also relax the atoms, and they correct VASP's stress for its cutoff.", "caveats": ["Our PAW files hold the 4f electrons of Tb in the core, as those of a trivalent ion, so its 4f moments and levels are left out unless a method treats that shell by name."]}, "notes": ["VASP strained the relaxed crystal, in rev-vdW-DF2."], "structure": {"cell": {"a": 4.917}, "sites": [["Tb", "4a", 0, 0, 0], ["N", "4b", 0.5, 0.5, 0.5]], "relaxed_in": "rev-vdW-DF2", "starting_structure": "a measured one from the Crystallography Open Database"}, "values": {"bulk_modulus_in_GPa": 168, "shear_modulus_in_GPa": 127, "Young's_modulus_in_GPa": 304}, "notes_on_the_results": {"notes": ["Elastic constants in GPa (atoms relaxed under strains of about 2%): C₁₁ = 355, C₁₂ = 75.0, C₄₄ = 119.", "A polycrystal, by Hill's mean: bulk modulus 168 GPa, shear modulus 127 GPa, Young's modulus 304 GPa, Poisson's ratio 0.20."]}, "run_times": {"this_calculation": ["The learned potential PET-OMat, finite-difference Hessian to precondition DFT's relaxation, 2 runs (2 atoms): 1 to 2 s each on 4 vCPUs (Intel Xeon).", "VASP, rev-vdW-DF2 relaxation in a fixed cell for the elastic constants, 2 runs (2 atoms, 24×24×24 k-mesh, 1 step): 70 to 86 s each on 16 vCPUs (Intel Xeon).", "Together these used 42 vCPU-minutes."]}}